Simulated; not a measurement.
{"formula": "AuIn3O6", "space_group": "P-1", "property": "phonon spectrum", "method": {"name": "harmonic phonons by finite displacements in r²SCAN", "program": "The DFT code for the forces and phonopy 4.13 for the interpolation, with our own scripts for the force constants and sums", "known_error": "In our tests of r²SCAN on insulators without moments, the highest optical frequency at Γ, without any longitudinal shift, was typically 1.3% from the measured one (91 crystals) and the entropy at 298 K 1.2% (62), with nine in ten within about 6 and 4%, but one soft polar mode was 30% too low."}, "notes": ["The force constants are from frozen waves at 8 distinct wavevectors, on a superlattice that is at least 6 Å across.", "The LO–TO splitting is from Born charges and ε∞ found by perturbation theory with r²SCAN.", "The optical frequencies at Γ are without the shift of the longitudinal modes.", "On a superlattice under 10 Å across the displacements may be off by 5% or more, since it has few of the long waves on which they rest.", "The sums over the modes are given whether or not the crystal survives to each temperature, and leave out anharmonicity and thermal expansion.", "An instability between the calculated wavevectors could be missed, as could a weak one to a uniform strain.", "The Debye temperature is that of a Debye spectrum with the same mean frequency, and can lie far from the usual one, which rests on the sound waves.", "The dispersion's lines are in the reciprocal axes of the conventional cell, and run from Γ up to the wave that doubles the primitive cell. A point with * is interpolated, which is least sure for the lowest branches, and can make a real mode imaginary. At ζ = 0 the longitudinal modes have their shift for that direction. On a superlattice under 10 Å across, a low mode with * can be off by half or more, as one was in our test of HfVGe.", "Wavevectors q are in the reciprocal axes of the conventional cell.", "The values leave out spin–orbit coupling.", "The remaining notes are on the crystal's structure and ground state.", "The gap of an oxide of Zn, Cd, In or tetravalent Sn in r²SCAN is often half the real one."], "structure": {"cell": {"a": 3.348, "b": 5.414, "c": 6.964, "alpha": 88.53, "beta": 78.33, "gamma": 89.06}, "sites": [["Au", "1a", 0, 0, 0], ["In", "1b", 0, 0, 0.5], ["In", "2i", 0.3833, 0.5277, 0.7626], ["O", "2i", 0.1162, 0.1949, 0.2223], ["O", "2i", 0.1775, 0.6717, 0.0938], ["O", "2i", 0.4715, 0.255, 0.5409]], "relaxed_in": "r²SCAN", "starting_structure": "a calculated one, made by putting other elements into a structure from the Materials Project or the Crystallography Open Database and relaxing it with the learned potential PET-OMat"}, "values": {"has_imaginary_modes": false, "highest_frequency_cm-1": 686, "optical_frequencies_at_gamma_cm-1": [107, 118, 125, 128, 138, 156, 169, 184, 236, 260, 270, 300, 322, 334, 361, 365, 395, 406, 420, 477, 481, 484, 580, 613, 633, 633, 648], "highest_longitudinal_frequency_at_gamma_cm-1": 686, "frequencies_at_zone_boundary_cm-1": {"q = (0, 0, 1/2)": [60, 65, 73, 80, 114, 122, 133, 135, 150, 168, 215, 224, 281, 297, 299, 304, 321, 372, 390, 397, 402, 426, 477, 486, 549, 568, 618, 635, 649, 666], "q = (0, 1/2, 0)": [60, 69, 79, 95, 98, 118, 122, 137, 169, 188, 208, 215, 224, 300, 311, 318, 345, 363, 371, 388, 405, 447, 475, 487, 541, 568, 618, 638, 652, 667], "q = (0, 1/2, 1/2)": [74, 92, 95, 98, 106, 114, 118, 125, 180, 187, 188, 203, 262, 274, 327, 340, 348, 356, 390, 396, 405, 447, 469, 475, 529, 552, 624, 636, 656, 664], "q = (1/2, 1/2, 1/2)": [92, 106, 110, 124, 125, 135, 141, 159, 164, 219, 225, 232, 247, 288, 313, 323, 361, 401, 410, 430, 442, 459, 467, 483, 532, 552, 609, 622, 625, 650], "q = (1/2, 1/2, 0)": [93, 98, 100, 119, 123, 137, 142, 166, 185, 207, 225, 232, 237, 279, 294, 321, 384, 408, 408, 431, 436, 448, 486, 495, 525, 551, 607, 622, 623, 650], "q = (1/2, 0, 1/2)": [95, 102, 105, 114, 118, 130, 146, 163, 163, 206, 224, 230, 237, 272, 296, 322, 388, 393, 405, 418, 437, 444, 474, 487, 509, 586, 616, 620, 640, 643], "q = (1/2, 0, 0)": [96, 97, 101, 120, 125, 127, 139, 168, 170, 188, 218, 220, 244, 265, 296, 315, 378, 384, 399, 430, 457, 465, 477, 495, 501, 585, 612, 614, 639, 643]}, "dispersion_cm-1": {"(ζ, 0, 0)": {"ζ = 0": [0, 0, 0, 108, 118, 125, 130, 142, 156, 169, 185, 238, 260, 271, 300, 327, 334, 365, 386, 406, 419, 468, 481, 481, 514, 580, 614, 633, 644, 648], "ζ = 1/4*": [49, 65, 100, 117, 123, 129, 150, 155, 163, 190, 206, 214, 244, 271, 308, 322, 337, 375, 388, 418, 431, 477, 485, 491, 502, 583, 612, 627, 638, 646], "ζ = 1/2": [96, 97, 101, 120, 125, 127, 139, 168, 170, 188, 218, 220, 244, 265, 296, 315, 378, 384, 399, 430, 457, 465, 477, 495, 501, 585, 612, 614, 639, 643]}, "(0, ζ, 0)": {"ζ = 0": [0, 0, 0, 107, 118, 125, 131, 140, 156, 169, 184, 249, 260, 281, 300, 334, 340, 361, 365, 402, 406, 420, 479, 481, 549, 580, 623, 633, 648, 675], "ζ = 1/4*": [33, 41, 96, 102, 107, 114, 122, 128, 146, 193, 199, 234, 241, 289, 306, 322, 347, 366, 375, 379, 413, 432, 476, 493, 531, 579, 619, 639, 652, 669], "ζ = 1/2": [60, 69, 79, 95, 98, 118, 122, 137, 169, 188, 208, 215, 224, 300, 311, 318, 345, 363, 371, 388, 405, 447, 475, 487, 541, 568, 618, 638, 652, 667]}, "(0, 0, ζ)": {"ζ = 0": [0, 0, 0, 107, 118, 127, 138, 148, 156, 169, 185, 238, 260, 300, 300, 334, 343, 364, 365, 396, 406, 424, 481, 483, 547, 580, 617, 633, 648, 664], "ζ = 1/4*": [32, 36, 63, 95, 111, 124, 130, 143, 160, 175, 191, 234, 270, 297, 299, 322, 329, 367, 380, 398, 404, 425, 479, 485, 548, 574, 618, 634, 649, 665], "ζ = 1/2": [60, 65, 73, 80, 114, 122, 133, 135, 150, 168, 215, 224, 281, 297, 299, 304, 321, 372, 390, 397, 402, 426, 477, 486, 549, 568, 618, 635, 649, 666]}}, "density_of_states": {"bin_width_cm-1": 40, "percent_of_modes": [0, 3, 11, 11, 8, 7, 5, 5, 5, 7, 8, 5, 6, 3, 3, 8, 5, 0]}, "mean_frequency_cm-1": 328, "mean_frequency_by_element_cm-1": {"Au": 161, "In": 166, "O": 438}, "debye_temperature_of_the_mean_frequency_K": 630, "widest_gap_cm-1": 18, "branch_groups": [{"branches": 26, "range_cm-1": [0, 586], "kinetic_energy_percent": {"O": 54, "In": 34, "Au": 11}}, {"branches": 4, "range_cm-1": [604, 686], "kinetic_energy_percent": {"O": 96}}], "zero_point_energy_meV_per_atom": 61.1, "vibrational_free_energy_meV_per_atom": {"50 K": 61, "100 K": 59, "200 K": 49, "298 K": 30, "600 K": -62, "1000 K": -242}, "vibrational_entropy_J_per_K_mol_atoms": {"50 K": 1.6, "100 K": 5.7, "200 K": 14.2, "298 K": 21.4, "600 K": 36.6, "1000 K": 48.9}, "isochoric_heat_capacity_J_per_K_mol_atoms": {"50 K": 3.5, "100 K": 8.7, "200 K": 16.0, "298 K": 19.7, "600 K": 23.4, "1000 K": 24.3}, "isochoric_specific_heat_at_298_K_J_per_g_K": 0.309, "mean_on_site_force_constant_N_per_m": {"Au": 481, "In": 233, "O": 200}, "rms_displacement_along_one_axis_at_298_K_Å": {"Au": 0.061, "In": 0.068, "O": 0.078}, "rms_displacement_along_one_axis_at_0_K_Å": {"Au": 0.027, "In": 0.033, "O": 0.054}, "rms_displacement_by_axis_at_298_K_Å": {"Au": {"a": 0.066, "b": 0.056, "c": 0.059}, "In": {"a": 0.064, "b": 0.068, "c": 0.073}, "O": {"a": 0.08, "b": 0.074, "c": 0.08}}}, "ground_state": {"method": "r²SCAN", "program": "dft", "energy_above_hull_meV_per_atom": 31, "magnetic_order": "none"}, "notes_on_the_results": {"notes": ["The zone's boundary is listed only where a wave doubles the cell. The softest mode there has 52% of its kinetic energy on Au, 36% on In and 13% on O, and moves the atoms mostly along b."]}, "run_times": {"this_property": ["r²SCAN single point, 37 runs (10 atoms, 240 k-points): 24 to 31 s each on 4 vCPUs (AMD EPYC), summing to 17 min.", "r²SCAN single point, 116 runs (20 atoms, 120 k-points): 11 to 32 s each on 16 vCPUs, summing to 34 min.", "r²SCAN DFPT permittivity and Born charges with their ground state (10 atoms, 126 k-points, further k-points of its own for the field's response): 31 s on 16 vCPUs (AMD EPYC).", "phonopy, phonon spectrum and thermal properties from given force constants (10 atoms): 5 s on 4 vCPUs (AMD EPYC).", "phonopy, phonon density of states from given force constants (10 atoms): 3 s on 4 vCPUs (AMD EPYC).", "phonopy, phonon dispersion from given force constants (10 atoms): 1 s on 4 vCPUs (AMD EPYC).", "Together these used 10 vCPU-hours."]}}